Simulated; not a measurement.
{"formula": "Ba3PtO5", "space_group": "P4/mbm", "property": "orbital make-up of the electronic states", "method": {"name": "r²SCAN, with Löwdin's projections of the states", "program": "our DFT code", "known_error": "In our tests on 61 crystals, our DFT code and VASP agreed within 0.05 eV on a centre and 1 point on a share nine times in ten, but another choice of orbitals often changes a share by 10 to 60% of itself, and typically moves a centre by 0.1 eV, or by 0.3 for an early metal's d and 0.7 for a metal's p."}, "notes": ["Our DFT code projects the states on free atoms' orbitals, made orthogonal by Löwdin's method, and our own script averages over energy, so counts and shares are approximate.", "A shell's centre is the mean energy of the middle 80% of its filled states, over all its element's atoms, and its marks are the means around their 10% and 90% points. Its count includes its share of the bonds, so a formally empty shell has one too.", "What a shell has below the lowest energy that is counted, as in the 2s bands of N, O and F, is left out, so its count can be short.", "Energies are from the Fermi level, and states are counted down to −12 eV, or −17 for Ba 5p. A shell may have gaps between its marks, so its centre is a mean and needn't be a level. Weight in a distant band can pull a mark far out, and the centre too.", "Densities of states are of both spins, and are converged to about 5%, except beside narrow peaks and in dips. Those at the Fermi level are averaged over about 0.1 eV, so beside a steep edge they take in its tail.", "The rest of the states lies in shells that aren't named, such as most elements' outer s, or in no orbital, as between the atoms. Most metals' empty p shells aren't projected on, so their neighbours' counts and shares take in part of that weight.", "The empty d shell of Ba is projected on for the shares, and not for the counts.", "The d shell of Ba is wide enough to take in part of the neighbours' states, so its weight at the Fermi level can be too high.", "These states are calculated without spin–orbit coupling, which would split Ba 5p and Pt 5d.", "The remaining notes are on the crystal's structure and ground state.", "Without a U, r²SCAN can turn an insulating oxide or halide with moments into a metal.", "The magnetic orders were compared without spin–orbit coupling, which is strong on Pt, and can change which is lowest.", "r²SCAN can give a metal moments that are too large, or that the real one lacks, and can choose the wrong order."], "caution": "The crystal's structure or ground state is in some doubt; see the notes after the results.", "structure": {"cell": {"a": 7.204, "c": 6.206}, "sites": [["Ba", "2a", 0, 0, 0], ["Ba", "4h", 0.1741, 0.6741, 0.5], ["Pt", "2d", 0, 0.5, 0], ["O", "2b", 0, 0, 0.5], ["O", "8k", 0.3641, 0.8641, 0.2163]], "relaxed_in": "r²SCAN", "starting_structure": "a calculated one from the Alexandria database"}, "values": {"filled_shells": {"Ba 5p": {"electrons_per_atom": 5.9, "centre_eV": -11.56, "lower_mark_eV": -12.5, "upper_mark_eV": -10.1}, "Pt 5d": {"electrons_per_atom": 7.7, "centre_eV": -4.12, "lower_mark_eV": -6.2, "upper_mark_eV": -0.6}, "O 2p": {"electrons_per_atom": 5.1, "centre_eV": -2.48, "lower_mark_eV": -5.6, "upper_mark_eV": -0.7}}, "states_at_the_fermi_level_per_eV_per_atom": 0.74, "mean_states_per_eV_per_atom_in_ranges_from_the_fermi_level": {"−1.5 to 0 eV": 0.73, "−0.3 to 0 eV": 0.47, "0 to 0.3 eV": 0.48, "0 to 1.5 eV": 0.15}, "shares_at_the_fermi_level_percent": {"O 2p": 63, "Pt 5d": 31, "Ba 5d": 3, "the rest": 3}, "states_at_the_fermi_level_per_eV_per_atom_of_its_element": {"Ba 5d": 0.074, "Pt 5d": 2.04, "O 2p": 0.85}}, "ground_state": {"method": "r²SCAN", "program": "our DFT code", "energy_above_hull_meV_per_atom": 88, "magnetic_order": "ferromagnetic"}, "notes_on_the_results": {"notes": ["Within 1.5 eV of the Fermi level the density of states, per eV and atom and averaged over about 0.1 eV, is highest (1.38) at −0.75 eV. It stays above half of that from −0.97 to −0.53 eV. Within 1.5 eV of the Fermi level it is lowest (0.000) at the upper end of that range.", "The remaining notes are on the crystal's structure and ground state.", "Spin–orbit coupling takes the ground state's density of states at the Fermi level from 0.74 to 0.54 per eV per atom. So large a change may come from a sharp peak, and is then unreliable."]}, "run_times": {"this_property": ["Our DFT code, r²SCAN single point with density of states, 2 runs (18 atoms, 150 k-points, 891-point k-mesh for the density of states, spin-polarised): 57 to 59 s each on 16 vCPUs (AMD EPYC).", "Of these, the runs added for the analysis of the shells (methods run: r²SCAN) used 15 vCPU-minutes.", "Of these, the runs added for the analysis of the Fermi level (methods run: r²SCAN) used 16 vCPU-minutes.", "A calculation may also rest on runs that weren't added for it."]}}